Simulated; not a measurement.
{"formula": "Sc2TaCo2", "space_group": "Immm", "property": "electric field gradients and quadrupole couplings", "method": {"name": "r²SCAN", "program": "dft", "known_error": "In our tests on 74 crystals, none a known magnet or with a U, 83 quadrupole couplings lay typically 10% from the measured ones, but small ones can be far off, and in four salts with nearly degenerate d orbitals Fe's Mössbauer splittings were mostly 1.6 to 3 times too large."}, "notes": ["The gradients are for atoms at rest. Vzz is the tensor's principal value of largest size. A coupling is the size of eQVzz/h, for the isotope's tabulated quadrupole moment Q (Stone, IAEA, INDC(NDS)-0833, 2021).", "Spin–orbit coupling is left out, which can move the gradients at and beside Ta. In our tests it moved some heavy elements' by next to nothing, and Bi's in Bi₂Se₃ by over half.", "The gradients are those of the magnetic state, whose order, uneven filling of the orbitals or slight distortion can give a site a gradient or an asymmetry that the structure's symmetry forbids. Where it makes a site's atoms differ, the largest is given. An NQR line leaves out the hyperfine field of that order, which would split it.", "The remaining notes are on the crystal's structure and ground state.", "r²SCAN puts the magnetic metals Cr, Fe and Co too low in energy beside many of their compounds, so one that has been made can seem unstable, most of all where that element is among its competing phases."], "caution": "Some of these results are doubtful; see the notes after them.", "structure": {"cell": {"a": 3.838, "b": 5.215, "c": 8.403}, "sites": [["Sc", "4i", 0, 0, 0.2927], ["Ta", "2b", 0, 0.5, 0.5], ["Co", "4g", 0, 0.2858, 0]], "relaxed_in": "r²SCAN", "starting_structure": "a calculated one from the Alexandria database"}, "values": {"sites": {"Sc": {"Vzz_1e21_V_per_m2": -2.84, "asymmetry": 0.55, "Vzz_axis": "along c", "isotope": "45Sc", "quadrupole_coupling_size_MHz": 15.1, "highest_NQR_line_MHz": 3.13}, "Ta": {"Vzz_1e21_V_per_m2": 27.4, "asymmetry": 0.62, "isotope": "181Ta", "quadrupole_coupling_size_MHz": 2104, "highest_NQR_line_MHz": 432}, "Co": {"Vzz_1e21_V_per_m2": 0.78, "asymmetry": 0.66, "isotope": "59Co", "quadrupole_coupling_size_MHz": 7.95, "highest_NQR_line_MHz": 1.62}}}, "ground_state": {"method": "r²SCAN", "program": "dft", "energy_above_hull_meV_per_atom": 133, "magnetic_order": "antiferromagnetic", "kind_of_order_is_decided_in_this_method": false}, "notes_on_the_results": {"notes": ["At Ta and Co, a coarser mesh of k-points may change the gradient by up to a quarter, or by 0.04 × 10²¹ V/m² where it is small.", "The remaining notes are on the crystal's structure and ground state.", "The magnetic order is undecided, since the lowest states are too close to rank with confidence. DFT often gives a metal weak moments that the real one lacks, so this one's may not be real."]}, "run_times": {"this_property": ["r²SCAN single point with electric field gradients, 2 runs (10 atoms, spin-polarised): 75 s (1,152 k-points) and 3.3 min (2,560 k-points) on 16 vCPUs (AMD EPYC)."]}}